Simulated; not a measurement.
{"formula": "CaLaAu4Zn2", "space_group": "P4/mmm", "property": "plasma frequency and Fermi velocity", "method": {"name": "r²SCAN", "program": "The DFT code and BoltzTraP2 26.3.1", "known_error": "In our tests on 28 metals, its plasma frequencies missed the measured ones by 13% in the median and were mostly too high, most of all in the magnets Fe and FeSn, at 1.7 and 2.6 times the measured."}, "notes": ["BoltzTraP2 interpolated the bands from 770 irreducible k-points. The sums over the Fermi surface are at 300 K, without spin–orbit coupling. The plasma frequency is Drude's, unscreened. All electrons are taken to have one mean free path λ, which isn't calculated. Correlations that make electrons heavier are left out."], "values": {"plasma_frequency_eV": 5.36, "rms_fermi_velocity_1e5_m_per_s": 6.88, "resistivity_times_mean_free_path_1e-16_ohm_m2": 13.2, "lowest_plasma_frequency_eV": 5.33, "highest_plasma_frequency_eV": 5.41, "resistivity_times_mean_free_path_along_best_axis_1e-16_ohm_m2": 12.5, "resistivity_times_mean_free_path_along_worst_axis_1e-16_ohm_m2": 13.5}, "structure": {"cell": {"a": 4.936, "c": 6.861}, "sites": [["Ca", "1a", 0, 0, 0], ["La", "1d", 0.5, 0.5, 0.5], ["Au", "4i", 0, 0.5, 0.231], ["Zn", "1b", 0, 0, 0.5], ["Zn", "1c", 0.5, 0.5, 0]], "relaxed_in": "r²SCAN", "starting_structure": "a calculated one from the Open Quantum Materials Database"}, "ground_state": {"method": "r²SCAN", "program": "dft", "energy_above_hull_meV_per_atom": 141, "magnetic_order": "none"}, "notes_on_the_results": {"notes": ["The plasma frequency is 5.33 eV in the ab plane and 5.41 along c, with a root mean square of 5.36. On their own k-mesh, these sums have 0.49 states per eV and atom at the Fermi level.", "The resistivity times λ is 13.5 × 10⁻¹⁶ Ω m² in the ab plane and 12.5 along c, with a harmonic mean of 13.2."]}, "run_times": {"this_property": ["r²SCAN single point with band energies, 2 runs (8 atoms, 256 k-points): 15 s (bands at 60 k-points) and 23 s (bands at 126 k-points) on 4 vCPUs (Intel Xeon).", "r²SCAN single point with band energies, 5 runs (8 atoms, 256 k-points): from 10 s to 23 s (both of those: bands at 320 k-points) on 16 vCPUs, summing to 77 s.", "BoltzTraP2, band interpolation and Boltzmann transport, 4 runs (8 atoms, 6 bands): from 10 s (308 irreducible k-points) to 13 s (770 irreducible k-points) on 4 vCPUs (AMD EPYC), summing to 45 s.", "Together these used 26 vCPU-minutes."]}}